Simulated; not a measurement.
{"formula": "Zr10Zn3Bi3", "space_group": "P-62m", "property": "Bader charges", "method": {"name": "r²SCAN, with Bader's analysis of the density", "program": "our DFT code", "known_error": "In our tests on over 100 crystals, our DFT code's and VASP's mean charges of an element differed by 0.01 e in the median, and by about 0.3 e at most, in perchlorates, where our DFT code's match a calculation with all the electrons."}, "notes": ["Sites are numbered by element in the order of the structure's list, and are given only where an element's atoms differ by 0.05 e or more.", "A Bader charge is not an oxidation state: in a salt it's usually smaller, and in an alloy it also counts how the atoms share the space.", "Our own script averages the atoms' charges, and gives any maximum of the density on a bond between two like atoms of a non-metal or metalloid to those atoms.", "Electrons between the atoms, as in an electride, count as an atom's unless the density has a maximum there.", "The values leave out spin–orbit coupling."], "values": {"mean_charges_e": {"Zr": 0.94, "Zn": -1.48, "Bi": -1.67}, "charges_of_unlike_sites_e": {"Zr1": 1.05, "Zr2": 0.9, "Zr3": 0.9}, "mean_basin_volumes_Å3": {"Zr": 19.0, "Zn": 23.2, "Bi": 30.8}}, "structure": {"cell": {"a": 8.391, "c": 5.766}, "sites": [["Zr", "3f", 0.2417, 0, 0], ["Zr", "3g", 0.7641, 0, 0.5], ["Zr", "4h", "1/3", "2/3", 0.2368], ["Zn", "3f", 0.6129, 0, 0], ["Bi", "3g", 0.3982, 0, 0.5]], "relaxed_in": "r²SCAN", "starting_structure": "a calculated one from the Alexandria database"}, "ground_state": {"method": "r²SCAN", "program": "our DFT code", "energy_above_hull_meV_per_atom": 67, "magnetic_order": "none"}, "run_times": {"this_property": ["Our DFT code, r²SCAN single point with Bader charges (16 atoms, 324 k-points): 86 s on 4 vCPUs (Intel Xeon)."]}}